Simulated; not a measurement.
{"formula": "InTiNbO6", "space_group": "P-31c", "property": "dielectric response", "method": {"name": "r²SCAN perturbation theory, at 0 K", "program": "dft", "known_error": "In our tests against measurements, in r²SCAN, electronic permittivities over 5, in transition metals' compounds, were typically 16% too high (12 crystals)."}, "notes": ["The indices and the reflectance, at normal incidence, hold well below the gap and above the vibrations, and the polarisability is by Clausius and Mossotti's relation. A single permittivity is a mean over directions, and the single index and the reflectance follow from the mean electronic permittivity. The principal indices are listed lowest first, and the birefringence is their spread.", "Tensors have x along a and y in the plane of a and b, and a Born tensor is that of the atom at its site's listed position, with a row for each direction of the field.", "The listed frequencies are harmonic, at Γ and transverse, with each degenerate set given once, and a negative one is imaginary. Stability away from Γ wasn't calculated.", "The remaining notes are on the crystal's structure and ground state.", "In a wide-gap oxide of Ti, V, Nb, Ta, Mo or W, the gap in r²SCAN is typically 0 to 15% below the measured edge of absorption, by our tests."], "structure": {"cell": {"a": 5.138, "c": 9.151}, "sites": [["In", "2b", 0, 0, 0], ["Ti", "2c", "1/3", "2/3", 0.25], ["Nb", "2d", "2/3", "1/3", 0.25], ["O", "12i", 0.0037, 0.3544, 0.1351]], "relaxed_in": "r²SCAN", "starting_structure": "a calculated one from the Alexandria database"}, "values": {"static_permittivity": null, "electronic_permittivity": 5.32, "ionic_permittivity": null, "refractive_index": 2.31, "principal_refractive_indices": [2.081, 2.41, 2.41], "birefringence": 0.329, "reflectance_below_the_gap": 0.156, "electronic_polarisability_Å3_per_formula_unit": 14.7, "static_permittivity_tensor": null, "electronic_permittivity_tensor": [[5.81, 0, 0], [0, 5.81, 0], [0, 0, 4.33]], "born_charges_e": [{"site": "In", "mean": 4.13, "tensor": [[3.89, -0.12, 0], [0.12, 3.89, 0], [0, 0, 4.62]]}, {"site": "Ti", "mean": 5.48, "tensor": [[6.58, 0, 0], [0, 6.58, 0], [0, 0, 3.29]]}, {"site": "Nb", "mean": 6.72, "tensor": [[7.91, 0, 0], [0, 7.91, 0], [0, 0, 4.34]]}, {"site": "O", "mean": -2.72, "tensor": [[-3.58, -0.71, 0.56], [-0.7, -2.55, -0.77], [0.57, -0.74, -2.04]]}], "infrared_active_frequencies_cm-1": [-67, 138, 163, 194, 207, 227, 321, 384, 409, 423, 463, 537, 562, 618], "permittivity_that_each_adds": null, "other_optical_frequencies_cm-1": [-80, 120, 177, 199, 214, 264, 346, 371, 387, 399, 409, 433, 451, 514, 578, 657, 660, 735, 735, 740], "highest_polar_longitudinal_frequency_cm-1": 748}, "ground_state": {"method": "r²SCAN", "program": "dft", "energy_above_hull_meV_per_atom": 43, "magnetic_order": "none"}, "notes_on_the_results": {"notes": ["The static permittivity is too unsure to count as a result. A vibration at Γ is imaginary, at 80i cm⁻¹, so in r²SCAN the crystal would distort, unless zero-point motion or heat holds it. The ions' response holds only at a minimum. Moving the atoms along the vibration at 80i cm⁻¹ would lower the space group to P-3. From the electrons and the real vibrations alone, the static permittivity would be 58.4 in the plane of a and b and 15.2 along c, with a mean of 44.0. That leaves out a polar vibration that came out imaginary or at zero, so a real crystal's value may be far higher for a field along that vibration's dipole.", "The lowest optical vibration's kinetic energy is 55% Nb and 45% Ti, and the highest one's 100% O.", "The structure's symmetry forbids piezoelectricity."]}, "run_times": {"this_property": ["r²SCAN DFPT Γ-point phonons, permittivity and Born charges with their ground state (18 atoms, 48 k-points, further k-points of its own for the field's response): 34 s on 16 vCPUs (AMD EPYC)."]}}